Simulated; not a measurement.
{"formula": "KNaSe5", "space_group": "Cm", "property": "relaxed structure and formation energy", "method": {"name": "r²SCAN+rVV10", "program": "dft"}, "notes": ["The hull is built from a list of measured and predicted phases of these elements, in the same method. Most of those were relaxed by a learned potential and then loosely by DFT, which in a few left the potential's cell as it was.", "A label such as Se1 counts that element's sites, in the structure's order.", "The formation energy is relative to bcc K, bcc Na and trigonal Se.", "Our list of phases has no other structure of this formula, so none was compared."], "caution": "Some of these results are doubtful; see the notes after them.", "values": {"formation_energy_eV_per_atom": -0.614, "energy_above_hull_meV_per_atom": 26, "cohesive_energy_eV_per_atom": 2.84, "band_gap_eV": 0.75, "gap_is_direct": false, "least_direct_gap_eV": 1.05, "density_g_per_cm3": 4.07, "volume_Å3_per_atom": 26.66, "magnetic_order": "none", "dimensions_of_bonding": 3, "is_polar": true, "nearest_neighbours_Å": {"Se–Se": 2.37, "Na–Se": 3.11, "K–Se": 3.21}, "neighbours": {"K": "9 Se at 3.21 to 3.52 Å [3 more Se at 4.16 to 4.21 Å]", "Na": "9 Se at 3.11 to 3.69 Å [2 more Se at 4.01 Å]", "Se1": "4 Se (2 at 2.63 and 2 at 2.74 Å), 1 Na at 3.25 Å and 1 K at 3.49 Å", "Se2": "2 Se at 2.37 and 2.63 Å (106° apart), 2 Na at 3.11 and 3.47 Å and 2 K at 3.36 and 3.52 Å", "Se3": "2 Se at 2.37 and 2.74 Å (103° apart), 2 Na at 3.19 and 3.69 Å and 2 K at 3.21 and 3.27 Å"}, "lowest_mixture_of_other_formulas": [{"formula": "K2Se5", "space_group": "C2/m", "share_of_atoms": 0.5, "formation_energy_eV_per_atom": -0.697, "structure_is_from": "Alexandria"}, {"formula": "NaSe3", "space_group": "C2/c", "share_of_atoms": 0.381, "formation_energy_eV_per_atom": -0.513, "structure_is_by_analogy": true}, {"formula": "Na2Se3", "space_group": "Pnma", "share_of_atoms": 0.119, "formation_energy_eV_per_atom": -0.809, "structure_is_by_analogy": true}], "energy_above_that_mixture_meV_per_atom": 26}, "structure": {"cell": {"a": 9.98, "b": 8.106, "c": 5.072, "beta": 114.55}, "sites": [["K", "2a", 0, 0, 0], ["Na", "2a", 0.3866, 0, 0.7474], ["Se", "2a", 0.6835, 0, 0.349], ["Se", "4b", 0.0927, 0.2677, 0.5971], ["Se", "4b", 0.2696, 0.2535, 0.0845]], "relaxed_in": "r²SCAN+rVV10", "before_relaxation": {"source": "a calculated one from the Open Quantum Materials Database", "space_group": "Cm", "cell": {"a": 10.1, "b": 8.251, "c": 5.189, "beta": 116.04}, "sites": [["K", "2a", 0, 0, 0], ["Na", "2a", 0.3822, 0, 0.727], ["Se", "2a", 0.6856, 0, 0.3567], ["Se", "4b", 0.0972, 0.2671, 0.6126], ["Se", "4b", 0.2717, 0.2609, 0.1115]]}}, "notes_on_the_results": {"notes": ["DFT reaches this structure both by itself and after a learned potential has taken the relaxation's first steps. No distortion of lower symmetry was looked for, except any that an order of spins or orbitals brings, so the crystal may be unstable against one.", "Through its 9 Se, Na shares edges with 2 Na, and corners with 4 Na. That count leaves out K.", "No moments survive from a start with parallel spins.", "The band gap is indirect, from Γ to a point near k = (0, 0.53, 0.5). The least direct gap lies at the zone-boundary point k = (0, 0, 0.5). Here k is in the reciprocal axes of the conventional cell.", "At its size, the gap in r²SCAN+rVV10 is typically 20 to 40% too narrow, by our tests, and can be under half the real one."], "on_the_method": {"known_error": "On compounds with a large volume per atom in our tests, it missed measured formation enthalpies by 0.06 eV per atom and volumes by 1.7% on average. Its competing phases and elements may have used any of our builds. Put on one zero, their energies agreed within 0.13 meV per atom in nine of ten, but about one magnetic run in fifty ended in another state."}}, "run_times": {"relaxation_and_ground_state": ["The learned potential PET-MAD, first guess at the structure, which DFT may not use (7 atoms): 8 s on 4 vCPUs (AMD EPYC).", "r²SCAN+rVV10 single point, 3 runs (7 atoms): from 19 s (48 k-points, spin-polarised) to 29 s (245 k-points) on 4 vCPUs (Intel Xeon), summing to 67 s.", "r²SCAN+rVV10 relaxation, 2 runs (7 atoms, 48 k-points): 26 s (7 steps) and 43 s (12 steps) on 4 vCPUs (Intel Xeon).", "r²SCAN+rVV10 single point with band energies (7 atoms, 120 k-points, bands at 192 k-points): 22 s on 16 vCPUs (Intel Xeon).", "r²SCAN+rVV10 single point with band energies (7 atoms, 120 k-points, bands at 39 k-points): 23 s on 4 vCPUs (Intel Xeon).", "Together these used 17 vCPU-minutes."]}}